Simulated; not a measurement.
{"material": "amorphous SiO₂/largely crystalline HfO₂ with an oxide layer of 75% Pr and 25% P", "family": "dipole layers between amorphous silica and largely crystalline hafnia", "design": {"dopant": "Pr", "codopant": "P", "share": 25}, "added_cations_1e14_per_cm2": {"P": 1.81, "Pr": 5.44}, "method": "Learned potentials made this structure. NEP89 quenched the two films, and PET-MAD relaxed them, and then, with every mass set to 25 u, melted the middle of the stack at 5000 K, held it at 3200 K for 4.5 ps, cooled it to 1400 K in 9 ps and then to 100 K, and relaxed it. r²SCAN in our DFT code at 500 eV (PAW, Γ point, dipole correction) then relaxed it for up to 12 steps, towards 0.12 eV/Å. Atoms tagged 0 stayed where the potentials put them, and those tagged 2 moved as one body. The undoped stacks' and crystalline oxides' values were calculated beforehand in our DFT code, with the same PAW files. A threshold shift is the vacuum step of a blank, which is the same stack with a layer of HfO₂, less this stack's. The learned potential is poor for open 4f shells, so it melted La in place of Pr, and only the DFT relaxation tells the two apart. There Pr is trivalent, with its 4f electrons held in the core, so their levels are left out of the gap. In trials with P alone, no chain of bonds joined the silica to the hafnia in 3 of 16 cells. The shift of such a cell is that of two separate faces with the oxide between them, and not of a bonded gate stack.", "check_against_measurements": "This method missed its check: for six elements, differences between mean shifts were 0.32 V off, where 0.25 was allowed and predicting no change gives 0.44. That supports a large change's direction, and not its size. The other quantities are unchecked. No measured shift was compared for P. No measured shift was compared for Pr.", "limits": "There is no silicon channel, gate metal or fixed charge, and the layer was put at the interface by hand. The potentials have no explicit long-range electrostatics. PET-MAD's energies favour large dipoles more than r²SCAN's do, so it probably exaggerates differences between layers. The slab's free faces can set its gap. The melt's height is fixed by an assumed volume for each oxide, which the added thickness mostly repeats.", "note": "This is one small glass. Its step scatters from glass to glass by 0.6 to 1.2 V, depending on the layer, so only the mean of many is a prediction. A state's shares are as our DFT code divides it among the atoms, and another division would give other shares.", "caution": "Some of these results are doubtful; see the notes after them.", "zero_of_the_shifts": "The blank only adds HfO₂ to HfO₂, which should shift nothing, yet its vacuum step lies 0.26 ± 0.05 V from that of the stack with no layer, for an unknown cause. So the zero of these shifts is unsure by about that much, and those from the blank were mostly more negative than the measured ones.", "threshold_shift_of_all_cells_V": {"mean": -0.484, "standard_error": 0.085, "cells": 127, "mean_from_the_stack_with_no_layer": -0.223}, "r2SCAN": {"vacuum_step_hafnia_less_silica_eV": -1.679, "slab_gap_eV": 4.019, "highest_filled_state_shares": {"Si": 0.0, "O": 0.96, "Hf": 0.0, "Pr": 0.03, "P": 0.01}, "lowest_empty_state_shares": {"Si": 0.0, "O": 0.39, "Hf": 0.61, "Pr": 0.0, "P": 0.0}, "threshold_shift_V": 0.274, "largest_force_left_eV_per_angstrom": 0.429, "dopants": {"P": {"effective_coordination_number": 3.96, "oxygen_bond_angstrom": 1.54, "share_of_its_oxygens_on_Si": 0.0, "share_of_its_oxygens_on_Hf": 0.38}, "Pr": {"effective_coordination_number": 5.76, "oxygen_bond_angstrom": 2.425, "share_of_its_oxygens_on_Si": 0.33, "share_of_its_oxygens_on_Hf": 0.57}}, "Si_O_Si_bridges": 45, "oxygens_on_one_Si": 6, "O_O_bonds": 0}, "structure_from_the_learned_potentials": {"cell_angstrom": [10.5, 10.5, 30.0], "elements": "Si O Si O O Si Si O Si O O O O Si O Si O O O O Si O Si O O Si Si Si O O O O Si O O Si O O O Si O O O Si O Si O O O O O O O Si Si O O O O O O O Si Si Si O Si O O Si O O O Hf O O O Hf Hf O Hf O O O O O O O O O O Hf O O O Hf O O O Hf O O O O O Hf O O O Hf O Hf O Hf Hf O Hf O O O O O Hf Hf O Hf Hf O O O Hf O Hf Hf O O Hf O O O Hf O Hf Hf O Pr O O Pr O Pr O O Pr P O P O O O Pr Pr O O O O", "tags": "0000110001101111111110100001111010101101010011010100110011100000000011001221112122121221222111111121221122212212212212111222111122122112212221111111111111111111111111", "positions_angstrom": [[4.75, 7.036, 8.84], [2.42, 5.132, 6.094], [0.911, 1.338, 6.359], [9.968, 1.146, 5.59], [8.421, 0.681, 12.233], [7.361, 5.664, 9.525], [4.015, 5.354, 6.472], [6.361, 6.863, 9.05], [9.177, 10.267, 6.023], [10.171, 8.005, 10.008], [5.746, 0.486, 12.045], [8.077, 5.046, 8.193], [0.587, 4.112, 10.565], [4.345, 0.535, 11.21], [4.757, 4.151, 12.436], [9.187, 7.429, 11.161], [3.176, 4.354, 10.311], [10.167, 2.598, 16.079], [4.586, 0.636, 9.607], [2.122, 8.732, 9.66], [1.761, 4.701, 9.577], [4.184, 5.686, 8.081], [3.022, 8.289, 10.952], [8.884, 2.545, 8.305], [4.571, 6.675, 5.684], [6.017, 2.934, 6.447], [1.333, 4.062, 6.688], [7.08, 1.304, 11.609], [2.35, 7.484, 12.127], [1.194, 6.114, 14.471], [3.527, 9.722, 11.584], [9.097, 10.41, 7.663], [0.623, 3.464, 12.042], [2.568, 8.235, 5.703], [3.584, 1.929, 11.537], [8.727, 3.839, 7.332], [8.048, 8.32, 11.798], [7.026, 1.362, 9.98], [7.56, 3.459, 6.242], [10.326, 5.767, 13.714], [10.188, 4.301, 6.695], [7.013, 2.785, 12.334], [1.618, 2.688, 5.853], [0.97, 7.788, 9.056], [1.457, 6.237, 9.236], [9.973, 0.552, 11.675], [4.386, 8.223, 7.78], [0.208, 1.95, 12.135], [6.209, 0.022, 7.699], [9.831, 0.688, 10.064], [0.701, 8.116, 7.521], [10.209, 9.089, 5.503], [6.51, 4.659, 10.523], [3.496, 3.523, 11.643], [6.171, 10.5, 6.069], [0.667, 1.459, 7.959], [8.579, 6.098, 10.468], [2.158, 3.757, 12.586], [4.219, 7.388, 10.305], [5.818, 1.536, 5.608], [7.659, 10.104, 5.493], [1.819, 3.884, 8.209], [4.148, 8.184, 6.157], [5.887, 1.155, 8.809], [1.2, 8.951, 6.217], [4.926, 4.071, 6.055], [9.696, 1.158, 8.549], [5.078, 9.391, 5.568], [10.188, 4.238, 13.135], [6.39, 4.307, 12.114], [1.77, 10.483, 6.229], [5.759, 2.565, 8.018], [4.851, 5.061, 15.519], [4.279, 2.602, 24.083], [0.279, 9.605, 22.494], [7.14, 6.106, 18.845], [8.037, 0.827, 16.958], [5.321, 9.42, 20.42], [6.945, 7.851, 22.98], [3.536, 2.021, 19.909], [4.282, 6.1, 24.081], [3.136, 0.852, 24.504], [8.968, 9.957, 19.354], [5.578, 7.85, 24.452], [4.241, 7.707, 20.506], [0.281, 6.104, 22.494], [5.53, 9.604, 22.496], [1.094, 9.725, 18.646], [0.326, 4.351, 24.449], [8.055, 2.601, 22.691], [8.057, 6.102, 22.689], [0.344, 6.075, 20.379], [6.775, 7.883, 20.837], [4.632, 6.347, 18.275], [9.443, 4.602, 20.284], [5.413, 6.107, 20.265], [9.675, 4.408, 17.717], [1.047, 0.911, 20.669], [8.386, 4.352, 24.502], [7.991, 8.017, 19.07], [5.527, 2.603, 22.496], [3.137, 7.852, 24.503], [6.388, 2.651, 18.788], [1.468, 7.876, 20.813], [0.276, 2.6, 22.491], [9.531, 2.6, 24.079], [3.135, 4.352, 24.507], [9.477, 7.646, 20.371], [5.577, 4.351, 24.452], [9.534, 9.601, 24.082], [6.363, 0.808, 20.766], [9.53, 6.1, 24.079], [0.329, 0.853, 24.451], [7.894, 4.102, 18.968], [1.694, 4.352, 22.978], [2.807, 9.603, 22.692], [2.424, 0.852, 18.877], [5.53, 6.101, 22.495], [9.262, 5.742, 14.979], [0.243, 9.832, 12.279], [8.857, 2.257, 19.524], [8.388, 0.854, 24.506], [4.281, 9.602, 24.081], [6.944, 0.852, 22.981], [7.264, 4.331, 16.876], [0.142, 9.421, 20.38], [5.962, 5.924, 16.846], [9.742, 8.549, 14.966], [2.804, 2.603, 22.693], [2.808, 6.101, 22.692], [5.204, 2.84, 20.441], [5.577, 0.853, 24.453], [1.694, 0.851, 22.977], [0.162, 6.594, 16.632], [6.801, 4.34, 20.788], [8.056, 9.602, 22.698], [1.696, 7.852, 22.978], [3.742, 9.939, 19.292], [8.387, 7.849, 24.506], [0.328, 7.853, 24.45], [6.943, 4.352, 22.978], [1.4, 4.335, 20.856], [7.493, 0.851, 18.813], [0.1, 2.843, 20.41], [9.978, 6.828, 12.546], [7.827, 7.764, 14.049], [0.863, 2.591, 18.368], [1.15, 0.374, 15.219], [2.831, 7.838, 18.478], [6.512, 9.447, 18.76], [9.968, 10.066, 16.661], [3.018, 2.066, 14.805], [1.541, 7.912, 16.437], [8.13, 3.599, 14.978], [0.267, 3.457, 17.178], [3.409, 10.03, 14.835], [2.659, 0.71, 15.409], [2.879, 0.879, 16.952], [7.118, 5.155, 13.258], [6.62, 7.467, 15.941], [1.491, 8.716, 13.876], [2.958, 4.357, 14.879], [4.259, 4.56, 20.413], [9.242, 7.709, 17.518], [1.322, 4.44, 16.636], [0.971, 6.34, 18.519]]}, "structure_after_r2SCAN": {"cell_angstrom": [10.5, 10.5, 30.0], "elements": "Si O Si O O Si Si O Si O O O O Si O Si O O O O Si O Si O O Si Si Si O O O O Si O O Si O O O Si O O O Si O Si O O O O O O O Si Si O O O O O O O Si Si Si O Si O O Si O O O Hf O O O Hf Hf O Hf O O O O O O O O O O Hf O O O Hf O O O Hf O O O O O Hf O O O Hf O Hf O Hf Hf O Hf O O O O O Hf Hf O Hf Hf O O O Hf O Hf Hf O O Hf O O O Hf O Hf Hf O Pr O O Pr O Pr O O Pr P O P O O O Pr Pr O O O O", "tags": "0000110001101111111110100001111010101101010011010100110011100000000011001221112122121221222111111121221122212212212212111222111122122112212221111111111111111111111111", "positions_angstrom": [[4.75, 7.036, 8.84], [2.42, 5.132, 6.094], [0.911, 1.338, 6.359], [9.968, 1.146, 5.59], [8.356, 0.706, 12.281], [7.345, 5.66, 9.513], [4.015, 5.354, 6.472], [6.361, 6.863, 9.05], [9.177, 10.267, 6.023], [10.084, 8.085, 9.815], [5.712, 0.483, 12.039], [8.077, 5.046, 8.193], [0.48, 4.272, 10.516], [4.297, 0.587, 11.228], [4.669, 4.249, 12.386], [9.014, 7.644, 10.928], [3.118, 4.315, 10.298], [10.374, 3.335, 15.823], [4.569, 0.708, 9.634], [2.08, 8.717, 9.76], [1.733, 4.721, 9.56], [4.184, 5.686, 8.081], [3.035, 8.277, 11.009], [8.884, 2.545, 8.305], [4.571, 6.675, 5.684], [6.017, 2.934, 6.447], [1.333, 4.062, 6.688], [7.019, 1.323, 11.574], [2.456, 7.551, 12.286], [1.023, 6.956, 14.35], [3.493, 9.76, 11.613], [9.097, 10.41, 7.663], [0.459, 3.823, 12.065], [2.568, 8.235, 5.703], [3.508, 1.947, 11.618], [8.727, 3.839, 7.332], [7.858, 8.616, 11.357], [7.043, 1.31, 9.955], [7.56, 3.459, 6.242], [10.198, 6.425, 13.593], [10.188, 4.301, 6.695], [6.891, 2.793, 12.216], [1.618, 2.688, 5.853], [0.97, 7.788, 9.056], [1.494, 6.266, 9.219], [9.924, 0.871, 11.707], [4.386, 8.223, 7.78], [-0.204, 2.388, 12.215], [6.209, 0.022, 7.699], [9.802, 0.854, 10.103], [0.701, 8.116, 7.521], [10.209, 9.089, 5.503], [6.476, 4.66, 10.476], [3.395, 3.547, 11.681], [6.171, 10.5, 6.069], [0.667, 1.459, 7.959], [8.524, 6.175, 10.466], [2.03, 3.908, 12.527], [4.208, 7.392, 10.305], [5.818, 1.536, 5.608], [7.659, 10.104, 5.493], [1.819, 3.884, 8.209], [4.148, 8.184, 6.157], [5.887, 1.155, 8.809], [1.2, 8.951, 6.217], [4.926, 4.071, 6.055], [9.696, 1.158, 8.549], [5.078, 9.391, 5.568], [10.236, 4.847, 13.12], [6.308, 4.316, 12.064], [1.77, 10.483, 6.229], [5.759, 2.565, 8.018], [4.489, 6.433, 15.19], [4.072, 3.77, 23.74], [0.072, 10.773, 22.152], [7.062, 7.272, 18.502], [7.99, 2.092, 16.581], [5.173, 10.573, 20.075], [6.738, 9.02, 22.638], [3.417, 3.063, 19.678], [4.075, 7.268, 23.739], [2.929, 2.02, 24.162], [8.823, 11.137, 18.993], [5.371, 9.018, 24.11], [4.109, 8.835, 20.249], [0.074, 7.272, 22.152], [5.323, 10.772, 22.154], [0.916, 10.822, 18.321], [0.119, 5.519, 24.107], [7.848, 3.77, 22.349], [7.851, 7.27, 22.347], [0.135, 7.23, 20.033], [6.621, 9.068, 20.491], [4.604, 7.675, 17.929], [9.294, 5.761, 19.81], [5.29, 7.271, 19.887], [9.483, 5.164, 17.21], [0.877, 2.031, 20.383], [8.179, 5.52, 24.16], [7.832, 9.182, 18.704], [5.32, 3.771, 22.153], [2.931, 9.021, 24.161], [6.216, 3.741, 18.442], [1.29, 9.027, 20.463], [0.069, 3.769, 22.149], [9.324, 3.769, 23.737], [2.928, 5.52, 24.165], [9.289, 8.817, 20.046], [5.37, 5.519, 24.109], [9.327, 10.769, 23.74], [6.233, 1.947, 20.432], [9.323, 7.269, 23.737], [0.122, 2.021, 24.109], [7.704, 5.235, 18.597], [1.487, 5.52, 22.636], [2.601, 10.771, 22.35], [2.282, 1.922, 18.639], [5.323, 7.269, 22.152], [9.1, 6.6, 14.778], [0.339, 10.258, 12.27], [8.662, 3.388, 19.261], [8.181, 2.022, 24.164], [4.074, 10.77, 23.739], [6.737, 2.02, 22.639], [6.98, 5.448, 16.638], [-0.055, 10.565, 20.055], [5.8, 7.097, 16.417], [9.936, 9.353, 14.826], [2.598, 3.771, 22.351], [2.601, 7.269, 22.35], [5.05, 3.992, 20.088], [5.371, 2.022, 24.111], [1.487, 2.019, 22.635], [0.001, 7.793, 16.234], [6.642, 5.497, 20.446], [7.849, 10.77, 22.356], [1.489, 9.02, 22.636], [3.564, 10.982, 18.99], [8.18, 9.017, 24.164], [0.121, 9.021, 24.108], [6.736, 5.52, 22.636], [1.198, 5.502, 20.534], [7.356, 1.993, 18.448], [-0.088, 3.989, 20.081], [9.817, 7.38, 12.367], [8.018, 8.833, 13.668], [0.762, 3.614, 18.172], [1.236, 1.227, 14.752], [2.649, 8.892, 18.279], [6.361, 10.632, 18.386], [10.052, 11.188, 16.359], [3.157, 3.0, 14.678], [1.621, 8.888, 16.15], [8.097, 4.262, 15.096], [0.272, 4.367, 16.87], [3.543, 10.972, 14.664], [2.692, 1.632, 15.149], [2.659, 1.78, 16.711], [7.035, 5.146, 13.197], [6.64, 8.493, 15.43], [1.813, 9.4, 13.789], [2.818, 5.316, 14.481], [4.126, 5.711, 19.924], [9.16, 8.979, 17.222], [1.361, 5.308, 16.401], [0.709, 7.443, 18.17]]}, "notes_on_the_results": {"known_limit": "Where our DFT code holds a lanthanide's 4f shell in the core, it uses pslibrary's PAW files with an added f projector. That projector was set by agreement with VASP, so a repeat in VASP isn't wholly independent. "}, "run_times": ["melt and quench of 2 cells with the learned potential PET-MAD, 64 runs (166 atoms): 2,110 to 5,185 s each on 4 vCPUs (AMD EPYC, Intel Xeon).", "r²SCAN relaxation in our DFT code, 127 runs (166 atoms): 153 to 1,042 s each on 16 vCPUs (AMD EPYC, Intel Xeon).", "HSE06 single point in our DFT code, 4 runs (166 atoms): 473 to 722 s each on 16 vCPUs (AMD EPYC)."]}